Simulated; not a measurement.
{"formula": "Sr2Pd3CuSi2", "space_group": "P3m1", "property": "relaxed structure and formation energy", "method": {"name": "r²SCAN", "program": "dft", "known_error": "On alloys and other crystals with few anions or none in our tests, it missed measured formation enthalpies by 0.05 eV per atom and volumes by 1.5% on average. Its competing phases and elements may have used any of our builds. Put on one zero, their energies agreed within 0.13 meV per atom in nine of ten, but about one magnetic run in fifty ended in another state."}, "notes": ["A learned potential took the relaxation's first steps, and DFT finished it. No distortion of lower symmetry was looked for, except any that an order of spins or orbitals brings, so the crystal may be unstable against one.", "The hull is built from a list of measured and predicted phases of these elements, in the same method. Most of those were relaxed by a learned potential and then loosely by DFT, which in a few left the potential's cell as it was.", "In our tests the cohesive energies of 22 transition metals missed by 0.4 eV per atom on average, and a compound carries its elements' errors in proportion.", "The states at the Fermi level are averaged over about 0.1 eV.", "A label such as Sr1 counts that element's sites, in the structure's order.", "The formation energy is relative to fcc Sr (ferromagnetic in r²SCAN, unlike the real metal; the moments lower that metal by about 8 meV per Sr atom), fcc Pd (ferromagnetic in r²SCAN, unlike the real metal; the moments lower that metal by about 10 meV per Pd atom), fcc Cu and diamond Si.", "Our list of phases has no other structure of this formula, so none was compared."], "structure": {"cell": {"a": 4.252, "c": 10.639}, "sites": [["Sr", "1a", 0, 0, 0], ["Sr", "1b", "1/3", "2/3", 0.4977], ["Pd", "1a", 0, 0, 0.2971], ["Pd", "1a", 0, 0, 0.7123], ["Pd", "1b", "1/3", "2/3", 0.1964], ["Cu", "1b", "1/3", "2/3", 0.7846], ["Si", "1c", "2/3", "1/3", 0.2466], ["Si", "1c", "2/3", "1/3", 0.7435]], "relaxed_in": "r²SCAN", "before_relaxation": {"source": "a calculated one from the Open Quantum Materials Database", "space_group": "P3m1", "cell": {"a": 4.265, "c": 10.678}, "sites": [["Sr", "1a", 0, 0, 0], ["Sr", "1b", "1/3", "2/3", 0.4991], ["Pd", "1a", 0, 0, 0.3007], ["Pd", "1a", 0, 0, 0.7104], ["Pd", "1b", "1/3", "2/3", 0.1939], ["Cu", "1b", "1/3", "2/3", 0.7892], ["Si", "1c", "2/3", "1/3", 0.2471], ["Si", "1c", "2/3", "1/3", 0.7418]]}}, "values": {"formation_energy_eV_per_atom": -0.635, "energy_above_hull_meV_per_atom": 61, "cohesive_energy_eV_per_atom": 4.28, "band_gap_eV": 0.0, "states_at_fermi_level_per_eV_per_atom": 0.46, "unenhanced_sommerfeld_coefficient_mJ_per_K2_per_mol_of_atoms": 1.07, "density_g_per_cm3": 6.12, "volume_Å3_per_atom": 20.82, "magnetic_order": "none", "dimensions_of_bonding": 3, "is_polar": true, "nearest_neighbours_Å": {"Pd–Si": 2.48, "Cu–Si": 2.49, "Sr–Cu": 3.05, "Sr–Pd": 3.06}, "neighbours": {"Sr1": "5 Pd (1 at 3.06, 1 at 3.16 and 3 at 3.22 Å), 3 Cu at 3.36 Å and 6 Si (3 at 3.59 and 3 at 3.67 Å)", "Sr2": "1 Cu at 3.05 Å, 7 Pd (1 at 3.21, 3 at 3.25 and 3 at 3.35 Å) and 6 Si (3 at 3.59 and 3 at 3.63 Å)", "Pd1 and Pd3": "3 Si at 2.51 Å, 3 Pd at 2.68 Å and 4 Sr at 3.16 to 3.25 Å", "Pd2": "3 Si at 2.48 Å, 3 Cu at 2.57 Å and 4 Sr (1 at 3.06 and 3 at 3.35 Å)", "Cu": "3 Si at 2.49 Å, 3 Pd at 2.57 Å and 4 Sr (1 at 3.05 and 3 at 3.36 Å)", "Si1": "6 Pd at 2.51 Å and 6 Sr (3 at 3.59 and 3 at 3.63 Å) [distorted icosahedron]", "Si2": "3 Pd at 2.48 Å, 3 Cu at 2.49 Å and 6 Sr (3 at 3.59 and 3 at 3.67 Å) [distorted icosahedron]"}, "lowest_mixture_of_other_formulas": [{"formula": "SrPd2Si", "space_group": "Cmcm", "share_of_atoms": 0.5, "formation_energy_eV_per_atom": -0.787, "structure_is_by_analogy": true}, {"formula": "SrPdSi", "space_group": "P2_13", "share_of_atoms": 0.375, "formation_energy_eV_per_atom": -0.807, "structure_is_from": "the Materials Project"}, {"formula": "Cu", "share_of_atoms": 0.125}], "energy_above_that_mixture_meV_per_atom": 61}, "notes_on_the_results": {"notes": ["No lower state came from starting with parallel spins."]}, "run_times": {"relaxation_and_ground_state": ["The learned potential PET-MAD, first guess at the structure, which DFT may not use (8 atoms): 13 s on 4 vCPUs (AMD EPYC).", "r²SCAN single point, 5 runs (8 atoms): from 10 s (243 k-points, light settings) to 21 s (576 k-points) on 4 vCPUs (AMD EPYC), summing to 81 s.", "r²SCAN relaxation (8 atoms, 243 k-points, 5 steps): 18 s on 4 vCPUs (AMD EPYC).", "r²SCAN relaxation (8 atoms, 576 k-points, 5 steps): 14 s on 16 vCPUs (AMD EPYC).", "r²SCAN single point with band energies (8 atoms, 243 k-points, bands at 192 k-points): 18 s on 16 vCPUs (AMD EPYC).", "Together these used 16 vCPU-minutes."]}}